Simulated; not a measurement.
{"formula": "LiCdScCl6", "space_group": "P-31c", "property": "band gap", "method": {"name": "HSE06, without phonons or spin–orbit coupling, but for the values that name the coupling", "program": "dft"}, "structure": {"cell": {"a": 6.456, "c": 11.679}, "sites": [["Li", "2b", 0, 0, 0], ["Cd", "2c", "1/3", "2/3", 0.25], ["Sc", "2d", "2/3", "1/3", 0.25], ["Cl", "12i", 0.0164, 0.35, 0.627]], "relaxed_in": "r²SCAN", "starting_structure": "a calculated one from the Alexandria database"}, "values": {"band_gap_eV": 5.21, "gap_type": "direct", "valence_top_at": "Γ", "conduction_bottom_at": "Γ", "least_direct_gap_eV": 5.21, "band_gap_with_spin_orbit_eV": 5.2}, "ground_state": {"method": "r²SCAN", "program": "dft", "energy_above_hull_meV_per_atom": 23, "band_gap_eV": 4.1, "magnetic_order": "none"}, "notes_on_the_results": {"notes": ["The gap with spin–orbit coupling is HSE06's, less the 0.01 eV that the coupling takes from the gap in r²SCAN on this structure."], "on_the_method": {"known_error": "In our tests on ten ionic halides to which it gave 4 to 6 eV, HSE06 was 1.1 to 2.6 eV narrower than the measured band gap."}}, "run_times": {"this_property": ["HSE06 single point with band energies (18 atoms, 18 k-points, bands at 4 k-points): 31 s on 16 vCPUs (Intel Xeon).", "r²SCAN+SOC single point with band energies (18 atoms, 32 k-points, with a search for the band edges over many further k-points): 26 s on 16 vCPUs (Intel Xeon).", "Together these used 15 vCPU-minutes.", "Of these, the runs added for a study of the band edges with spin–orbit coupling (methods run: r²SCAN+SOC) used 6.9 vCPU-minutes.", "A calculation may also rest on runs that weren't added for it."]}}